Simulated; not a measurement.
{"formula": "WFeB3", "space_group": "Cmcm", "property": "plasma frequency and Fermi velocity", "method": {"name": "r²SCAN", "program": "The DFT code and BoltzTraP2 26.3.1", "known_error": "In our tests on 28 metals, its plasma frequencies missed the measured ones by 13% in the median and were mostly too high, most of all in the magnets Fe and FeSn, at 1.7 and 2.6 times the measured."}, "notes": ["BoltzTraP2 interpolated the bands from 910 irreducible k-points. The sums over the Fermi surface are at 300 K, without spin–orbit coupling. The plasma frequency is Drude's, unscreened. All electrons are taken to have one mean free path λ, which isn't calculated. Correlations that make electrons heavier are left out.", "These are the figures of the magnetic order that is given, and can change much with that order.", "The remaining notes are on the crystal's structure and ground state.", "r²SCAN puts the magnetic metals Cr, Fe and Co too low in energy beside many of their compounds, so one that has been made can seem unstable, most of all where that element is among its competing phases.", "r²SCAN can give a metal moments that are too large, or that the real one lacks, and can choose the wrong order."], "caution": "The crystal's structure or ground state is in some doubt; see the notes after the results.", "structure": {"cell": {"a": 3.132, "b": 17.968, "c": 3.005}, "sites": [["W", "4c", 0, 0.0744, 0.25], ["Fe", "4c", 0, 0.7968, 0.25], ["B", "4c", 0, 0.3725, 0.25], ["B", "4c", 0, 0.4744, 0.25], ["B", "4c", 0, 0.6815, 0.25]], "relaxed_in": "r²SCAN", "starting_structure": "a calculated one from the Alexandria database"}, "values": {"plasma_frequency_eV": 3.92, "rms_fermi_velocity_1e5_m_per_s": 3.82, "resistivity_times_mean_free_path_1e-16_ohm_m2": 13.0, "lowest_plasma_frequency_eV": 3.26, "highest_plasma_frequency_eV": 4.4, "resistivity_times_mean_free_path_along_best_axis_1e-16_ohm_m2": 10.6, "resistivity_times_mean_free_path_along_worst_axis_1e-16_ohm_m2": 16.9}, "ground_state": {"method": "r²SCAN", "program": "dft", "energy_above_hull_meV_per_atom": 139, "magnetic_order": "antiferromagnetic"}, "notes_on_the_results": {"notes": ["The plasma frequency is 4.40 eV along c, 4.00 along a and 3.26 along b, with a root mean square of 3.92. On their own k-mesh, these sums have 0.34 states per eV and atom at the Fermi level.", "The resistivity times λ is 10.6 × 10⁻¹⁶ Ω m² along c, 13.0 along a and 16.9 along b, with a harmonic mean of 13.0.", "The remaining notes are on the crystal's structure and ground state.", "In its magnetic order, a distortion strains the crystal by up to 0.2% and shifts atoms by up to 0.01 Å, which is averaged out in the structure that is given."]}, "run_times": {"this_property": ["r²SCAN single point with band energies, 6 runs (20 atoms, 504 k-points, spin-polarised): from 25 s (bands at 358 k-points) to 43 s (bands at 320 k-points) on 16 vCPUs (AMD EPYC), summing to 3.4 min.", "BoltzTraP2, band interpolation and Boltzmann transport, 3 runs (20 atoms, 18 bands): from 6 s (130 irreducible k-points) to 10 s (910 irreducible k-points) on 4 vCPUs (AMD EPYC), summing to 22 s.", "Together these used 55 vCPU-minutes."]}}